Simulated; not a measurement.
{"formula": "LaMg11Ag", "space_group": "C2/m", "property": "orbital make-up of the electronic states", "method": {"name": "r²SCAN, with Löwdin's projections of the states", "program": "our DFT code", "known_error": "In our tests on 61 crystals, our DFT code and VASP agreed within 0.05 eV on a centre and 1 point on a share nine times in ten, but another choice of orbitals often changes a share by 10 to 60% of itself, and typically moves a centre by 0.1 eV, or by 0.3 for an early metal's d and 0.7 for a metal's p."}, "notes": ["Our DFT code projects the states on free atoms' orbitals, made orthogonal by Löwdin's method, and our own script averages over energy, so counts and shares are approximate.", "A shell's centre is the mean energy of the middle 80% of its filled states, over all its element's atoms, and its marks are the means around their 10% and 90% points. Its count includes its share of the bonds, so a formally empty shell has one too.", "Energies are from the Fermi level, and states are counted down to −12 eV, or −17 for La 5d. A shell may have gaps between its marks, so its centre is a mean and needn't be a level. Weight in a distant band can pull a mark far out, and the centre too.", "Densities of states are of both spins, and are converged to about 5%, except beside narrow peaks and in dips. Those at the Fermi level are averaged over about 0.1 eV, so beside a steep edge they take in its tail.", "The d shell of La is wide enough to take in part of the neighbours' states, so its weight in the filled states and at the Fermi level can be too high.", "The f shell of La is empty in the free atom, so its count is mixed in from other states, and its weight in the filled states and at the Fermi level depends much on the projection."], "caution": "Some of these results are doubtful; see the notes after them.", "structure": {"cell": {"a": 5.746, "b": 14.529, "c": 7.755, "beta": 110.81}, "sites": [["La", "2a", 0, 0, 0], ["Mg", "2c", 0, 0, 0.5], ["Mg", "4e", 0.25, 0.25, 0], ["Mg", "8j", 0.1011, 0.3949, 0.2196], ["Mg", "8j", 0.1814, 0.1732, 0.3571], ["Ag", "2d", 0, 0.5, 0.5]], "relaxed_in": "r²SCAN", "starting_structure": "a calculated one from the Alexandria database"}, "values": {"filled_shells": {"La 5d": {"electrons_per_atom": 3.2, "centre_eV": -1.18, "lower_mark_eV": -3.5, "upper_mark_eV": -0.2}, "La 4f": {"electrons_per_atom": 0.1, "centre_eV": -0.88, "lower_mark_eV": -2.8, "upper_mark_eV": -0.1}, "Ag 4d": {"electrons_per_atom": 9.9, "centre_eV": -5.24, "lower_mark_eV": -5.5, "upper_mark_eV": -4.8}}, "states_at_the_fermi_level_per_eV_per_atom": 0.38, "mean_states_per_eV_per_atom_in_ranges_from_the_fermi_level": {"−1.5 to 0 eV": 0.48, "−0.3 to 0 eV": 0.44, "0 to 0.3 eV": 0.37, "0 to 1.5 eV": 0.45}, "shares_at_the_fermi_level_percent": {"La 5d": 26, "La 4f": 2, "the rest": 71}, "states_at_the_fermi_level_per_eV_per_atom_of_its_element": {"La 5d": 1.31, "La 4f": 0.086, "Ag 4d": 0.022}}, "ground_state": {"method": "r²SCAN", "program": "our DFT code", "energy_above_hull_meV_per_atom": 0, "magnetic_order": "none"}, "notes_on_the_results": {"notes": ["Within 1.5 eV of the Fermi level the density of states, per eV and atom and averaged over about 0.1 eV, is highest (0.96) at the upper end of that range. Within 1.5 eV of the Fermi level it is lowest (0.32) at +0.65 eV.", "The rest of the states lies in shells that aren't named, such as most elements' outer s, or in no orbital, as between the atoms. At the Fermi level it is so large that the named shells are a poor description. Most metals' empty p shells aren't projected on, so their neighbours' counts and shares take in part of that weight."]}, "run_times": {"this_property": ["Our DFT code, r²SCAN single point with density of states (13 atoms, 245 k-points, 1,521-point k-mesh for the density of states): 56 s on 16 vCPUs (AMD EPYC)."]}}